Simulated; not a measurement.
{"formula": "Sc3Ni2", "space_group": "P-3m1", "property": "Bader charges", "method": {"name": "r²SCAN, with Bader's analysis of the density", "program": "our DFT code", "known_error": "In our tests on over 100 crystals, our DFT code's and VASP's mean charges of an element differed by 0.01 e in the median, and by about 0.3 e at most, in perchlorates, where our DFT code's match a calculation with all the electrons."}, "notes": ["A Bader charge is not an oxidation state: in a salt it's usually smaller, and in an alloy it also counts how the atoms share the space.", "Our own script averages the atoms' charges, and gives any maximum of the density on a bond between two like atoms of a non-metal or metalloid to those atoms.", "Electrons between the atoms, as in an electride, count as an atom's unless the density has a maximum there."], "caution": "The crystal's structure or ground state is in some doubt; see the notes after the results.", "values": {"mean_charges_e": {"Sc": 1.39, "Ni": -2.08}, "mean_basin_volumes_Å3": {"Sc": 12.8, "Ni": 26.4}}, "structure": {"cell": {"a": 4.395, "c": 5.453}, "sites": [["Sc", "1a", 0, 0, 0], ["Sc", "2d", "1/3", "2/3", 0.3363], ["Ni", "2d", "1/3", "2/3", 0.8492]], "relaxed_in": "r²SCAN", "starting_structure": "a calculated one from the Alexandria database"}, "ground_state": {"method": "r²SCAN", "program": "our DFT code", "energy_above_hull_meV_per_atom": 54, "magnetic_order": "none"}, "notes_on_the_results": {"notes": ["The remaining notes are on the crystal's structure and ground state.", "Another structure of this formula, one from OQMD in space group R-3, lies 17 meV per atom below the crystal."]}, "run_times": {"this_property": ["Our DFT code, r²SCAN single point with Bader charges (5 atoms, 972 k-points): 20 s on 4 vCPUs (Intel Xeon)."]}}